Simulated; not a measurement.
{"series": "Ions by the loss of CH2SH from the thiols RSH, in the gas", "what_changes": "the group R", "about": "These values are gathered from the members' own records, and the series may have further members that aren't given here. A pair of members is compared in the methods that have both. The methods disagree on it if two put it in opposite orders, each by more than any stated margin, and it's otherwise too close to tell if one is within that margin. Signs are counted likewise. A percentage is null where the mean size is within the margin. Agreement between methods doesn't show that they're right.", "quantities": [{"quantity": "the threshold at 0 K of dissociative attachment, with the electron on what is lost, in eV", "methods_and_checks": ["A threshold is the least energy that an electron has to bring for the parts at rest, with no barrier or resonance calculated, and a negative one means that the step gives out energy. Single points in PySCF, in a triple-zeta basis with diffuse functions (quadruple zeta for CCSD(T)), on ωB97X-D3(BJ) structures, with a shared spin–orbit shift and, unless the value is vertical, zero-point energy. A member may never have been made. Each ion has the lowest form that any start reached. Other isomers weren't searched for, and may lie lower. Thresholds of attachment aren't checked against measurements."], "members": [{"member": "e⁻ + nPrSH → C2H5 + CH2SH⁻", "ωB97M-V": 2.94, "PBE0-D3(BJ)": 2.91, "r²SCAN-D4": 2.68, "B2GP-PLYP-D3(BJ)": 2.93, "CCSD(T)": 2.95}, {"member": "e⁻ + nBuSH → nPr + CH2SH⁻", "ωB97M-V": 2.95, "PBE0-D3(BJ)": 2.92, "r²SCAN-D4": 2.69, "B2GP-PLYP-D3(BJ)": 2.94, "CCSD(T)": 2.96}, {"member": "e⁻ + nOctSH → CH3CH2CH2CH2CH2CH2CH2 + CH2SH⁻", "ωB97M-V": 2.98, "PBE0-D3(BJ)": 2.94, "r²SCAN-D4": 2.72, "B2GP-PLYP-D3(BJ)": 2.97, "CCSD(T)": 2.99}], "agreement": {"margin": 0.05, "all methods": {"on_each_member's_sign": {"agree": 3, "disagree": 0}, "on_each_pair's_order": {"agree": 0, "disagree": 0, "too_close_to_tell": 3}}, "PBE0-D3(BJ) against ωB97M-V": {"on_each_member's_sign": {"agree": 3, "disagree": 0}, "on_each_pair's_order": {"agree": 0, "disagree": 0, "too_close_to_tell": 3}, "mean_difference": -0.0333, "mean_absolute_difference_as_percent_of_the_mean_size": 1.1, "mean_absolute_difference_in_changes_between_members_as_percent_of_their_mean_size": null}, "r²SCAN-D4 against ωB97M-V": {"on_each_member's_sign": {"agree": 3, "disagree": 0}, "on_each_pair's_order": {"agree": 0, "disagree": 0, "too_close_to_tell": 3}, "mean_difference": -0.26, "mean_absolute_difference_as_percent_of_the_mean_size": 8.8, "mean_absolute_difference_in_changes_between_members_as_percent_of_their_mean_size": null}, "B2GP-PLYP-D3(BJ) against ωB97M-V": {"on_each_member's_sign": {"agree": 3, "disagree": 0}, "on_each_pair's_order": {"agree": 0, "disagree": 0, "too_close_to_tell": 3}, "mean_difference": -0.01, "mean_absolute_difference_as_percent_of_the_mean_size": 0.3, "mean_absolute_difference_in_changes_between_members_as_percent_of_their_mean_size": null}, "CCSD(T) against ωB97M-V": {"on_each_member's_sign": {"agree": 3, "disagree": 0}, "on_each_pair's_order": {"agree": 0, "disagree": 0, "too_close_to_tell": 3}, "mean_difference": 0.01, "mean_absolute_difference_as_percent_of_the_mean_size": 0.3, "mean_absolute_difference_in_changes_between_members_as_percent_of_their_mean_size": null}}}, {"quantity": "the threshold at 0 K of dissociative ionisation, in eV", "methods_and_checks": ["A threshold is the least energy that an electron has to bring for the parts at rest, with no barrier or resonance calculated, and a negative one means that the step gives out energy. Single points in PySCF, in a triple-zeta basis with diffuse functions (quadruple zeta for CCSD(T)), on ωB97X-D3(BJ) structures, with a shared spin–orbit shift and, unless the value is vertical, zero-point energy. A member may never have been made. Each ion has the lowest form that any start reached. Other isomers weren't searched for, and may lie lower. The check that follows covers only the members that are marked as within it. On 16 measured thresholds of dissociative ionisation (of halomethanes, three hydrides and three carbonyls), ωB97M-V is off by a mean of 0.25 eV (2.1%), which passes the limit of 3% that was set beforehand, as do its trends."], "members": [{"member": "e⁻ + nPrSH → C2H5⁺ + CH2SH + 2 e⁻", "ωB97M-V": 11.48, "PBE0-D3(BJ)": 11.52, "r²SCAN-D4": 11.37, "B2GP-PLYP-D3(BJ)": 11.49, "CCSD(T)": 11.59}, {"member": "e⁻ + nBuSH → nPr⁺ (rearranged) + CH2SH + 2 e⁻", "note": "nPr⁺ has 1 stretched or broken C–H bond (1.97 Å) and 1 new C–H contact at a bonding distance (1.12 Å). So this value isn't comparable with an intact ion's.", "ωB97M-V": 10.58, "PBE0-D3(BJ)": 10.57, "r²SCAN-D4": 10.34, "B2GP-PLYP-D3(BJ)": 10.6, "CCSD(T)": 10.79}, {"member": "e⁻ + nOctSH → CH3CH2CH2CH2CH2CH2CH2⁺ (rearranged) + CH2SH + 2 e⁻", "note": "CH3CH2CH2CH2CH2CH2CH2⁺ has 1 stretched or broken C–H bond (2.06 Å) and 1 new C–H contact at a bonding distance (1.11 Å). So this value isn't comparable with an intact ion's.", "ωB97M-V": 10.26, "PBE0-D3(BJ)": 10.18, "r²SCAN-D4": 9.98, "B2GP-PLYP-D3(BJ)": 10.25, "CCSD(T)": 10.42}, {"member": "e⁻ + HSCH2CH2SH → CH2SH⁺ + CH2SH + 2 e⁻", "ωB97M-V": 10.78, "PBE0-D3(BJ)": 10.84, "r²SCAN-D4": 10.63, "B2GP-PLYP-D3(BJ)": 10.74, "CCSD(T)": 10.81}], "agreement": {"margin": 0.05, "all methods": {"on_each_member's_sign": {"agree": 4, "disagree": 0}, "on_each_pair's_order": {"agree": 5, "disagree": 0, "too_close_to_tell": 1}}, "PBE0-D3(BJ) against ωB97M-V": {"on_each_member's_sign": {"agree": 4, "disagree": 0}, "on_each_pair's_order": {"agree": 6, "disagree": 0}, "mean_difference": 0.0025, "mean_absolute_difference_as_percent_of_the_mean_size": 0.4, "mean_absolute_difference_in_changes_between_members_as_percent_of_their_mean_size": 12.2}, "r²SCAN-D4 against ωB97M-V": {"on_each_member's_sign": {"agree": 4, "disagree": 0}, "on_each_pair's_order": {"agree": 6, "disagree": 0}, "mean_difference": -0.195, "mean_absolute_difference_as_percent_of_the_mean_size": 1.8, "mean_absolute_difference_in_changes_between_members_as_percent_of_their_mean_size": 15.5}, "B2GP-PLYP-D3(BJ) against ωB97M-V": {"on_each_member's_sign": {"agree": 4, "disagree": 0}, "on_each_pair's_order": {"agree": 6, "disagree": 0}, "mean_difference": -0.005, "mean_absolute_difference_as_percent_of_the_mean_size": 0.2, "mean_absolute_difference_in_changes_between_members_as_percent_of_their_mean_size": 5.2}, "CCSD(T) against ωB97M-V": {"on_each_member's_sign": {"agree": 4, "disagree": 0}, "on_each_pair's_order": {"agree": 5, "disagree": 0, "too_close_to_tell": 1}, "mean_difference": 0.127, "mean_absolute_difference_as_percent_of_the_mean_size": 1.2, "mean_absolute_difference_in_changes_between_members_as_percent_of_their_mean_size": 15.3}}}, {"quantity": "the threshold at 0 K of dissociative attachment, with the electron on what remains, in eV", "methods_and_checks": ["A threshold is the least energy that an electron has to bring for the parts at rest, with no barrier or resonance calculated, and a negative one means that the step gives out energy. Single points in PySCF, in a triple-zeta basis with diffuse functions (quadruple zeta for CCSD(T)), on ωB97X-D3(BJ) structures, with a shared spin–orbit shift and, unless the value is vertical, zero-point energy. A member may never have been made. Each ion has the lowest form that any start reached. Other isomers weren't searched for, and may lie lower. Thresholds of attachment aren't checked against measurements."], "members": [{"member": "e⁻ + nPrSH → C2H5⁻ + CH2SH", "ωB97M-V": 3.73, "PBE0-D3(BJ)": 3.74, "r²SCAN-D4": 3.52, "B2GP-PLYP-D3(BJ)": 3.74, "CCSD(T)": 3.72}, {"member": "e⁻ + nBuSH → nPr⁻ + CH2SH", "ωB97M-V": 3.56, "PBE0-D3(BJ)": 3.55, "r²SCAN-D4": 3.31, "B2GP-PLYP-D3(BJ)": 3.54, "CCSD(T)": 3.54}, {"member": "e⁻ + nOctSH → CH3CH2CH2CH2CH2CH2CH2⁻ + CH2SH", "ωB97M-V": 3.48, "PBE0-D3(BJ)": 3.49, "r²SCAN-D4": 3.23, "B2GP-PLYP-D3(BJ)": 3.49, "CCSD(T)": 3.47}, {"member": "e⁻ + HSCH2CH2SH → CH2SH⁻ + CH2SH", "ωB97M-V": 2.73, "PBE0-D3(BJ)": 2.71, "r²SCAN-D4": 2.49, "B2GP-PLYP-D3(BJ)": 2.74, "CCSD(T)": 2.75}], "agreement": {"margin": 0.05, "all methods": {"on_each_member's_sign": {"agree": 4, "disagree": 0}, "on_each_pair's_order": {"agree": 5, "disagree": 0, "too_close_to_tell": 1}}, "PBE0-D3(BJ) against ωB97M-V": {"on_each_member's_sign": {"agree": 4, "disagree": 0}, "on_each_pair's_order": {"agree": 6, "disagree": 0}, "mean_difference": -0.0025, "mean_absolute_difference_as_percent_of_the_mean_size": 0.4, "mean_absolute_difference_in_changes_between_members_as_percent_of_their_mean_size": 3.6}, "r²SCAN-D4 against ωB97M-V": {"on_each_member's_sign": {"agree": 4, "disagree": 0}, "on_each_pair's_order": {"agree": 6, "disagree": 0}, "mean_difference": -0.237, "mean_absolute_difference_as_percent_of_the_mean_size": 7.0, "mean_absolute_difference_in_changes_between_members_as_percent_of_their_mean_size": 4.2}, "B2GP-PLYP-D3(BJ) against ωB97M-V": {"on_each_member's_sign": {"agree": 4, "disagree": 0}, "on_each_pair's_order": {"agree": 5, "disagree": 0, "too_close_to_tell": 1}, "mean_difference": 0.0025, "mean_absolute_difference_as_percent_of_the_mean_size": 0.4, "mean_absolute_difference_in_changes_between_members_as_percent_of_their_mean_size": 2.9}, "CCSD(T) against ωB97M-V": {"on_each_member's_sign": {"agree": 4, "disagree": 0}, "on_each_pair's_order": {"agree": 6, "disagree": 0}, "mean_difference": -0.005, "mean_absolute_difference_as_percent_of_the_mean_size": 0.4, "mean_absolute_difference_in_changes_between_members_as_percent_of_their_mean_size": 3.9}}}]}